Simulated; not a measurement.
{"formula": "As2S3", "space_group": "P2_1/c", "property": "point defect", "of": {"defect": "Cr on As's site", "site": ["As", "4e", 0.3762, 0.179, 0.0129]}, "method": {"name": "HSE06 supercell at one k-point, with the atoms held where r²SCAN+rVV10 left them after a search in PBEsol, and corrected for its size", "program": "VASP 6.6.1, with our DFT code for the band gap and the permittivities, and pydefect 0.10.1 for the correction", "known_error": "Twelve levels of V to Ni in five semiconductors, none an oxide or halide, lay 0.2 eV too near the valence band on average and up to 0.75."}, "notes": ["Charges from +3 to −3 were calculated, in a supercell of 60 atoms whose images lie 9.6 Å apart. There, at one mean-value k-point, away from Γ, VASP relaxed 37 defect structures with PBEsol, and then, with r²SCAN+rVV10, the best at each charge that the defect held. A relaxation stops, often at its first step in the second functional, once it is predicted to gain under 4 meV more in the first or 8 meV in the second, and that gain is counted. One that runs out of steps may have up to 50 meV left. The size correction (after Kumagai and Oba) uses a static permittivity of 5.7 to 12.7 by axis. Of two sites it is on the one that is lowest at a charge of +3, by 0.13 eV in PBEsol. Its other charges were started only there, and on another site its levels may differ.", "Where Cr has a partly filled d or f shell, its levels are less sure, since its structures and spins are r²SCAN's, and a hybrid too can misplace such a shell.", "Only the nearest neighbours are listed, so longer bonds may be left out.", "The remaining notes are on the crystal's structure and ground state.", "The gap in r²SCAN+rVV10 is typically 20 to 30% too narrow, by our tests."], "caution": "Some of these results are doubtful; see the notes after them.", "values": {"host_band_gap_eV": 2.72, "stable_charges": [1, 0, -1], "transition_levels": [{"charges": "+1/0", "above_valence_band_eV": 0.07, "below_conduction_band_eV": 2.65}, {"charges": "0/-1", "above_valence_band_eV": 1.74, "below_conduction_band_eV": 0.98}]}, "structure": {"cell": {"a": 4.28, "b": 9.634, "c": 12.196, "beta": 110.07}, "sites": [["As", "4e", 0.0992, 0.3075, 0.2342], ["As", "4e", 0.3762, 0.179, 0.0129], ["S", "4e", 0.0569, 0.7061, 0.1224], ["S", "4e", 0.1672, 0.1028, 0.1517], ["S", "4e", 0.3865, 0.6222, 0.9007]], "relaxed_in": "r²SCAN+rVV10", "starting_structure": "a measured one from the Crystallography Open Database"}, "ground_state": {"method": "r²SCAN+rVV10", "program": "our DFT code", "energy_above_hull_meV_per_atom": 0, "magnetic_order": "none"}, "notes_on_the_results": {"notes": ["VASP then ran HSE06 on five of the defect's structures and on the perfect cell, with the atoms held. Those are the states that were stable in r²SCAN or might become so, and the hybrid hasn't tested any other charge. The valence-band top is the perfect cell's highest level, moved by r²SCAN's step from its k-point to the true top, and the gap of 2.7 eV is HSE06's by our DFT code.", "As the Fermi level rises through the gap, the defect's charge goes from +1 to 0, then −1. (+1/0) lies 0.07 eV above the valence-band top and 2.65 eV below the conduction-band bottom. (0/−1) lies 1.74 eV above the valence-band top and 0.98 eV below the conduction-band bottom.", "Counting from the valence-band top, the study from r²SCAN+rVV10's energies, in the same gap, has (+1/0) at 0.41 eV; (0/−1) at 1.97 eV.", "At a charge of +1, with two unpaired electrons and 80% of the atoms' spin on one Cr, it has 4 S at 2.17 to 2.35 Å, where As had 3 S at 2.25 to 2.30 Å, and lies 0.4 Å off the site, and one S atom has moved 0.8 Å towards the defect's site. At a charge of 0, with three unpaired electrons and 90% of the atoms' spin on one Cr, it has 4 S at 2.24 to 2.50 Å, where As had 3 S at 2.25 to 2.30 Å, and lies 0.3 Å off the site. At a charge of −1, with four unpaired electrons and 95% of the atoms' spin on one Cr, it has 4 S at 2.32 to 2.52 Å, where As had 3 S at 2.25 to 2.30 Å, and lies 0.3 Å off the site.", "The level (+1/0) lies so near the valence-band top that the charge +1 may not be stable. HSE06 often makes so wide a gap too narrow, by a few tenths of an eV or, in the widest, by over 2 eV, so levels may lie further from one edge or both than is given, and one just inside the true gap may be missed."]}, "run_times": {"this_property": ["Our DFT code, r²SCAN single point (20 atoms, 20 k-points): 9 s on 4 vCPUs (AMD EPYC).", "Our DFT code, r²SCAN single point (20 atoms, 84 k-points): 10 s on 16 vCPUs (AMD EPYC).", "Our DFT code, r²SCAN single point with band energies, 4 runs (20 atoms): from 6 s (20 k-points, bands at 37 k-points) to 14 s (20 k-points, bands at 72 k-points) on 16 vCPUs (AMD EPYC), summing to 38 s.", "Our DFT code, HSE06 single point with band energies (20 atoms, 24 k-points, bands at 1 k-point): 3.0 min on 16 vCPUs (AMD EPYC).", "Our DFT code, r²SCAN DFPT Γ-point phonons, permittivity and Born charges with their ground state (20 atoms, 45 k-points, 45-point k-mesh for the density and further k-points of its own for the field's response): 2.1 min on 16 vCPUs (AMD EPYC).", "pydefect, finite-size charge corrections, 44 runs: 2 to 4 s each on 4 vCPUs, summing to 1.7 min.", "Its runs, timed or not, include those on the perfect crystal, and the semilocal search for the defect's structures."]}}